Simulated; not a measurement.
{"formula": "Sr2AgAu4Ge3", "space_group": "P-4m2", "property": "Bader charges", "method": {"name": "r²SCAN, with Bader's analysis of the density", "program": "our DFT code", "known_error": "In our tests on over 100 crystals, our DFT code's and VASP's mean charges of an element differed by 0.01 e in the median, and by about 0.3 e at most, in perchlorates, where our DFT code's match a calculation with all the electrons."}, "notes": ["Sites are numbered by element in the order of the structure's list, and are given only where an element's atoms differ by 0.05 e or more.", "A Bader charge is not an oxidation state: in a salt it's usually smaller, and in an alloy it also counts how the atoms share the space.", "Our own script averages the atoms' charges, and gives any maximum of the density on a bond between two like atoms of a non-metal or metalloid to those atoms.", "Electrons between the atoms, as in an electride, count as an atom's unless the density has a maximum there.", "The values leave out spin–orbit coupling."], "values": {"mean_charges_e": {"Sr": 1.46, "Ag": -0.04, "Au": -0.79, "Ge": 0.09}, "charges_of_unlike_sites_e": {"Au1": -0.69, "Au2": -0.7, "Au3": -0.89, "Ge1": 0.0, "Ge2": 0.14}, "mean_basin_volumes_Å3": {"Sr": 19.0, "Ag": 20.0, "Au": 25.5, "Ge": 19.4}}, "structure": {"cell": {"a": 4.534, "c": 10.615}, "sites": [["Sr", "2g", 0, 0.5, 0.2525], ["Ag", "1a", 0, 0, 0], ["Au", "1c", 0.5, 0.5, 0.5], ["Au", "1d", 0, 0, 0.5], ["Au", "2g", 0, 0.5, 0.8629], ["Ge", "1b", 0.5, 0.5, 0], ["Ge", "2g", 0, 0.5, 0.6268]], "relaxed_in": "r²SCAN", "starting_structure": "a calculated one from the Alexandria database"}, "ground_state": {"method": "r²SCAN", "program": "our DFT code", "energy_above_hull_meV_per_atom": 19, "magnetic_order": "none"}, "run_times": {"this_property": ["Our DFT code, r²SCAN single point with Bader charges (10 atoms, 384 k-points): 44 s on 4 vCPUs (AMD EPYC)."]}}